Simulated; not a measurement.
{"material": "amorphous C₄₅N₂₃Si₁₇H₁₅ at 3.127 g/cm³", "family": "covalent amorphous films", "design": {"base": "C", "second": "N", "second_percent": 23, "third": "Si", "third_percent": 17, "fourth": "H", "fourth_percent": 15, "packing": 104}, "nominal_atomic_percent": {"C": 45.0, "H": 15.0, "N": 23.0, "Si": 17.0}, "method": "One cell of this glass, which learned potentials quenched from the melt and DFT then relaxed. One cell's values scatter about the glass's. Springs hindered gas molecules from forming while it was hot, and where there is Si they also hinder any O from bonding to C or H. The density is an input. So fast a quench leaves far more dangling bonds than a real film has, and the composition may really crystallise or unmix. VASP then calculated the cells in r²SCAN+rVV10 at one k-point, without spin. A cell counts as relaxed if no force is over 0.15 eV/Å. A learned potential proposes how the ions follow a strain or a field, and directions in which it slides are pinned. That can leave one cell's modulus a fifth too high. The moduli are Voigt's averages, an upper bound. Neighbours are counted within 0.4 Å of the sum of their covalent radii but not across four-membered rings, and their means are over the atoms other than hydrogen. The mean bond length averages each kind of bond's median, and leaves out bonds to hydrogen. The formation energy is from the elements' crystals and molecules, whose runs had their own cutoff and k-meshes, with no correction. The electrons' responses are plain r²SCAN's. The spectrum is of independent electrons on a finer mesh, with the empty bands raised by HSE06's shift. The index is at 633 nm, from ε∞ in a finite field, with that spectrum's dispersion. A defect's absorption can pull a cell's index below √ε∞.", "check_against_measurements": {"summary": "Against measurements on deposited films, at their measured densities, this method's mean error, and its root-mean-square error in a change, were: Young's modulus 15% high and 31% (9 cases, and 4 with no value); index 31% high and 76% (10 cases, and 7 with no value); dielectric constant κ 4% low and 23% (13 cases, and 1 with no value). Over amorphous materials of all sorts, they were 1% high and 2% for 50 bond lengths, and 1% high and 13% for 53 coordination numbers. The index did no better than predicting no change. No formation energy or thermal conductivity was compared.", "properties": {"Young's modulus": {"bar": "missed, with an error in a change of 31%, against a bar of 22% and 143% for predicting no change", "least_change_taken_as_resolved": "37%"}, "dielectric constant κ": {"bar": "missed, with an error in a change of 23%, against a bar of 15% and 40% for predicting no change", "least_change_taken_as_resolved": "27%"}, "mean bond length": {"bar": "missed, with an error in a change of 2.7% among films, against a bar of 2% and 22% for predicting no change", "least_change_taken_as_resolved": "4%"}, "mean coordination number": {"bar": "missed, with an error in a change of 13% (15% among films), against a bar of 10% and 69% for predicting no change", "least_change_taken_as_resolved": "17%"}}, "failed": {"refractive index": "an error in a change of 76%, against a bar of 3.5% and 18% for predicting no change"}}, "caution": "Some of these results are doubtful; see the notes after them.", "atoms_in_the_cell": {"C": 50, "H": 17, "N": 25, "Si": 19}, "density_g_per_cm3": 3.127, "youngs_modulus_gpa": 358.294, "mean_coordination": 3.67, "mean_bond_length_angstrom": 1.621, "formation_energy_ev_per_atom": -0.047, "pressure_gpa": 20.724, "bulk_modulus_gpa": 258.463, "shear_modulus_gpa": 141.176, "hse06_gap_between_levels_at_gamma_ev": 1.367, "failures": ["It gave no response to a field. The electrons didn't reach self-consistency."], "structure_from_the_learned_potential": {"cubic_cell_side_angstrom": 9.273, "positions_angstrom": {"C": [[2.01, 0.315, 5.715], [8.042, 1.555, 6.841], [7.849, 8.748, 5.495], [5.476, 9.098, 4.663], [2.905, 4.794, 5.444], [0.629, 2.811, 5.561], [0.847, 0.287, 6.518], [1.465, 6.937, 6.875], [7.091, 4.289, 7.773], [7.725, 7.443, 3.061], [7.082, 2.411, 6.306], [1.901, 0.303, 4.335], [1.559, 6.516, 4.453], [5.528, 3.209, 4.69], [2.992, 8.867, 3.866], [5.572, 6.826, 3.927], [8.219, 6.273, 4.939], [3.432, 0.185, 6.075], [6.221, 3.384, 6.999], [9.109, 7.713, 3.161], [4.063, 8.606, 4.951], [0.187, 7.068, 4.438], [2.262, 6.777, 3.002], [8.744, 0.656, 5.895], [8.306, 4.983, 5.662], [1.512, 4.949, 4.681], [7.215, 6.353, 3.865], [8.628, 6.16, 7.826], [9.123, 1.703, 4.681], [6.332, 8.708, 5.879], [7.802, 2.071, 4.096], [4.636, 7.07, 5.251], [5.702, 8.297, 3.432], [0.011, 7.166, 6.915], [5.681, 7.383, 6.36], [0.443, 4.364, 5.629], [4.26, 2.335, 4.683], [9.137, 9.226, 3.002], [7.843, 0.322, 2.549], [2.23, 6.932, 5.683], [7.855, 5.158, 7.101], [7.287, 1.553, 2.905], [0.654, 0.748, 3.787], [0.833, 8.324, 7.383], [3.488, 6.228, 5.872], [6.979, 8.484, 2.757], [6.844, 2.537, 4.958], [8.634, 7.485, 5.636], [4.115, 1.563, 5.963], [5.545, 4.122, 5.889]], "H": [[5.642, 2.663, 2.767], [4.619, 4.466, 6.237], [5.089, 1.464, 6.41], [5.518, 3.834, 3.8], [4.872, 8.523, 2.811], [3.615, 9.095, 7.079], [7.671, 4.301, 5.13], [6.423, 6.589, 6.385], [0.808, 4.604, 6.625], [7.765, 8.919, 4.445], [1.662, 2.704, 5.237], [3.572, 2.21, 6.635], [6.142, 0.156, 6.663], [5.565, 0.86, 4.421], [3.584, 4.297, 4.787], [6.077, 5.011, 5.599], [5.502, 2.902, 7.646]], "N": [[6.827, 1.887, 9.217], [2.87, 8.201, 2.663], [3.378, 2.451, 3.783], [4.076, 4.641, 8.239], [4.283, 2.251, 0.348], [5.953, 4.121, 1.027], [5.044, 5.988, 2.892], [5.027, 7.412, 7.684], [2.597, 0.13, 0.032], [7.462, 5.124, 3.066], [0.123, 1.08, 9.069], [2.24, 2.637, 7.884], [0.11, 3.521, 8.642], [3.326, 4.383, 1.644], [7.329, 8.538, 8.539], [1.806, 2.285, 1.453], [3.626, 6.826, 0.542], [6.02, 1.774, 2.5], [6.711, 6.65, 0.687], [1.217, 4.223, 3.413], [5.095, 9.029, 0.779], [1.936, 5.892, 7.885], [8.352, 3.13, 1.645], [0.354, 5.386, 1.244], [0.322, 7.758, 0.617]], "Si": [[5.57, 1.356, 0.906], [7.797, 0.834, 8.437], [2.482, 3.302, 2.646], [7.322, 3.52, 0.172], [8.119, 7.19, 9.201], [3.561, 5.966, 2.078], [0.321, 2.476, 0.755], [6.309, 5.498, 1.858], [4.413, 3.917, 0.441], [2.773, 4.168, 7.266], [0.822, 6.86, 1.917], [1.035, 8.931, 9.004], [3.531, 8.437, 1.044], [2.732, 1.821, 0.054], [0.56, 5.175, 8.828], [3.748, 6.32, 8.027], [5.856, 7.871, 9.088], [0.578, 2.202, 7.341], [8.971, 4.433, 2.534]]}}, "structure_relaxed_by_dft": {"cubic_cell_side_angstrom": 9.273, "positions_angstrom": {"C": [[2.069, 9.056, 5.729], [8.126, 1.547, 6.855], [7.866, 8.754, 5.502], [5.52, 9.125, 4.628], [2.898, 4.935, 5.468], [0.685, 2.802, 5.5], [0.907, 0.225, 6.569], [1.411, 6.965, 6.96], [7.065, 4.273, 7.781], [7.726, 7.428, 3.035], [7.112, 2.376, 6.319], [1.947, 0.163, 4.328], [1.543, 6.59, 4.499], [5.545, 3.157, 4.686], [3.068, 8.91, 3.783], [5.579, 6.834, 3.913], [8.206, 6.267, 4.95], [3.503, 0.109, 6.036], [6.227, 3.333, 7.007], [9.106, 7.696, 3.177], [4.145, 8.616, 4.898], [0.152, 7.071, 4.462], [2.269, 6.807, 3.029], [8.808, 0.629, 5.873], [8.294, 4.972, 5.667], [1.515, 5.043, 4.735], [7.199, 6.352, 3.867], [8.594, 6.131, 7.84], [9.179, 1.664, 4.672], [6.355, 8.755, 5.869], [7.821, 2.012, 4.101], [4.639, 7.123, 5.245], [5.725, 8.297, 3.404], [9.237, 7.141, 6.946], [5.699, 7.43, 6.351], [0.451, 4.362, 5.64], [4.231, 2.339, 4.658], [9.173, 9.187, 3.016], [7.86, 0.311, 2.592], [2.188, 7.232, 5.734], [7.827, 5.14, 7.11], [7.307, 1.553, 2.882], [0.71, 0.685, 3.804], [0.758, 8.295, 7.466], [3.457, 6.379, 5.915], [6.986, 8.467, 2.709], [6.862, 2.467, 4.974], [8.611, 7.476, 5.663], [3.997, 1.556, 5.919], [5.528, 4.055, 5.894]], "H": [[5.657, 2.657, 2.772], [4.569, 4.32, 6.23], [4.926, 1.564, 6.476], [5.562, 3.804, 3.809], [4.89, 8.518, 2.784], [3.797, 9.029, 7.02], [7.662, 4.293, 5.132], [6.438, 6.631, 6.362], [0.781, 4.568, 6.656], [7.822, 8.896, 4.453], [1.707, 2.706, 5.133], [3.313, 2.151, 6.51], [6.152, 0.226, 6.636], [5.571, 0.89, 4.378], [3.605, 4.49, 4.795], [5.996, 4.994, 5.636], [5.502, 2.85, 7.652]], "N": [[6.814, 1.885, 9.195], [2.905, 8.202, 2.599], [3.344, 2.561, 3.782], [4.105, 4.673, 8.206], [4.26, 2.271, 0.366], [5.935, 4.103, 1.04], [5.033, 5.983, 2.89], [5.062, 7.439, 7.677], [2.58, 0.153, 9.271], [7.447, 5.114, 3.083], [0.068, 1.031, 9.223], [2.25, 2.699, 7.886], [0.076, 3.48, 8.639], [3.285, 4.441, 1.587], [7.334, 8.538, 8.581], [1.795, 2.319, 1.464], [3.641, 6.852, 0.497], [6.035, 1.774, 2.481], [6.702, 6.621, 0.683], [1.226, 4.339, 3.429], [5.092, 9.049, 0.764], [1.908, 5.884, 7.898], [8.336, 3.151, 1.662], [0.34, 5.357, 1.236], [0.316, 7.716, 0.655]], "Si": [[5.56, 1.374, 0.888], [7.817, 0.826, 8.448], [2.461, 3.376, 2.628], [7.312, 3.512, 0.177], [8.119, 7.178, 9.214], [3.556, 6.01, 2.067], [0.299, 2.477, 0.769], [6.295, 5.479, 1.862], [4.399, 3.946, 0.415], [2.758, 4.237, 7.266], [0.822, 6.823, 1.938], [1.001, 8.928, 9.071], [3.527, 8.459, 0.995], [2.713, 1.845, 0.051], [0.527, 5.139, 8.819], [3.767, 6.358, 7.993], [5.857, 7.868, 9.1], [0.66, 2.148, 7.261], [8.962, 4.447, 2.55]]}}, "notes_on_the_results": {"known_limit": "A later test found that the cells of amorphous C₄₅N₂₃Si₁₇H₁₅ at 3.127 g/cm³ (a packing of 104) have partly unmixed. On average, C is 69% of the atoms in a cell's richer half and 14% in the other, where a random mix would give about 53% and 37%. The means over the cells may therefore depend on their size, and needn't be a uniform film's. "}, "run_times": ["melt and quenches on learned NEPs in LAMMPS, and an anneal on PET-MAD-S 1.6, 6 runs (111 to 114 atoms): 3,300 to 4,762 s each on 4 vCPUs (AMD EPYC, Intel Xeon).", "r²SCAN+rVV10 relaxation in VASP, 6 runs (111 to 114 atoms): 258 to 484 s each on 16 vCPUs (AMD EPYC, Intel Xeon).", "r²SCAN response to a field in VASP, 3 runs (111 to 114 atoms): 377 to 1,140 s each on 16 vCPUs (AMD EPYC, Intel Xeon).", "r²SCAN+rVV10 force constants in VASP, 3 runs (111 to 114 atoms): 444 to 512 s each on 16 vCPUs (AMD EPYC).", "r²SCAN+rVV10 elastic constants in VASP, 6 runs (111 to 114 atoms): 519 to 764 s each on 16 vCPUs (AMD EPYC, Intel Xeon).", "HSE06 levels in VASP, 4 runs (111 to 114 atoms): 53 to 99 s each on 16 vCPUs (AMD EPYC, Intel Xeon).", "r²SCAN optical spectrum in VASP, 4 runs (111 to 114 atoms): 208 to 672 s each on 16 vCPUs (AMD EPYC, Intel Xeon).", "r²SCAN response to a field in VASP, with no result: 2,629 s on 16 vCPUs (AMD EPYC)."]}